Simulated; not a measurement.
{"reaction": "Ni(acac)2 + NH3 → Ni(NH2)(acac) + Hacac", "what": "Exchange of acac in bis(acetylacetonato)nickel with NH3, in the gas", "ligands": {"acac": "acetylacetonato", "NH2": "amido"}, "about": "Each species is calculated as one uncharged molecule in vacuum, in its lowest form found, whatever its form in a real solid, liquid or vapour. Molecules are chosen to fill series, and some have never been made.", "series": ["Exchange of acac in M(acac)2 with NH3, in the gas", "Exchange of X in NiX2 with NH3, in the gas", "Exchange of acac in Ni(acac)2 with a co-reactant, in the gas"], "method": {"program": "The DFT code, in Gaussian basis sets, with all electrons and scalar relativity (X2C).", "structures": "Shapes, conformers and spins were searched with the learned potential OrbMol-v2. The lowest few of each spin were then relaxed in PBE0-D3(BJ), which also gave the harmonic vibrations. That used x2c-TZVPPall on C and H, and the energies' basis on other atoms.", "energies": "Single points on those structures, each with a search for lower electronic states, in x2c-TZVPPall (quadruple zeta from K on) with added diffuse functions, and with no counterpoise correction. Open shells are unrestricted, and so is a singlet where that lowers it. Each species has the spin that is lowest in ωB97M-V, which is the main method. ωB97M(2) is a double hybrid. Its second-order term can fail badly for a partly filled d shell, above all in the first row.", "CCSD(T)": "On restricted Hartree–Fock orbitals, in x2c-TZVPPall, plus MP2's change on going to x2c-QZVPPall with added diffuse functions. Hf to Hg instead have cc-pwCVTZ-PP and cc-pwCVQZ-PP, with core potentials. The valence is correlated, with any shells just under it, and the rest is frozen. It isn't extrapolated to a complete basis.", "thermal_terms": "An ideal gas at 1 bar, of rigid rotors with PBE0-D3(BJ)'s unscaled harmonic vibrations. The entropy of modes under about 100 cm⁻¹ is damped by Grimme's formula. Only one conformer counts, so entropies and free energies of floppy molecules are rough. All the methods share these terms, and the spin–orbit shift.", "charges_and_bond_orders": "Intrinsic charges and spin populations come from the DFT code's own form of intrinsic atomic orbitals, and bond orders are Wiberg–Mayer indices in similar orbitals.", "spin_orbit_coupling": "Only degenerate radicals' first-order lowering is counted, from their PBE0 orbitals, or for a free atom from the DFT code's built-in PBE atom."}, "check_against_measurements": "This reaction counts as unchecked, as the check had too few cases like it. On 30 measured exchange enthalpies (nearly all the mean, per ligand, of replacing all of a centre's halides, methyls or hydrides with HF or water), ωB97M-V is off by a mean of 5 kJ/mol (11%), and passes the marks that were set beforehand.", "check_of_the_search": "Of 139 random reactions that were searched again, with 2.5 times the effort and other random starts, 0 of 263 species and 2 of 32 saddles came out over 4 kJ/mol lower. The largest fall in a barrier was 41 kJ/mol (13%). The reaction enthalpies moved by a mean of 0.1 kJ/mol (0.04%). That leaves out 1 whose repeat hadn't ended.", "doubts": ["Some of these results are doubtful; see the notes after them."], "products_less_reactants": {"enthalpy_at_298_K_kJ_per_mol": {"ωB97M-V": 126.6, "PBE0-D3(BJ)": 116.0, "r²SCAN-D4": 135.4, "ωB97M(2)": 158.2, "CCSD(T)": 145.2}, "agreement": "The 5 values agree on its sign. They span 42 kJ/mol, or 33% of ωB97M-V's.", "its_parts_kJ_per_mol": {"ωB97M-V electronic energy": 131.0, "spin–orbit shift": 0.0, "PBE0-D3(BJ) zero-point energy": -2.2, "heating to 298 K": -2.2}, "PBE0-D3(BJ)_entropy_at_298_K_J_per_mol_K": 84, "ωB97M-V_Gibbs_energy_at_1_bar_kJ_per_mol": {"298 K": 101, "500 K": 83, "700 K": 64}, "D3(BJ)_dispersion's_part_of_PBE0's_value_kJ_per_mol": 6.8}, "barrier": {"path": "One step, in the reactant's spin, in which one molecule of the co-reactant binds to the centre, and passes a hydrogen to the leaving ligand's donor atom. No other mechanism was searched, and one may be faster. No saddle in the product's spin was searched, nor the crossing to it, so the real rate may be higher or lower by powers of ten. Any complex of the two reactants isn't calculated here. Where a Lewis acid meets a base such as NH3 or H2O, the barrier from their complex can be higher by 100 kJ/mol or more.", "no_result": "In 32 tries the learned potential OrbMol-v2 found no saddle point that joins these reactants and products. That doesn't show that there is none."}, "repeat_with_ωB97M-V's_structures": {"reaction": {"enthalpy_at_298_K_kJ_per_mol": {"ωB97M-V": 126.6, "PBE0-D3(BJ)": 117.9, "r²SCAN-D4": 138.6, "ωB97M(2)": 159.9}, "change_from_the_first_kJ_per_mol": {"ωB97M-V electronic energy": -1.0, "zero-point energy": 1.2}}}, "species": [{"species": "Ni(acac)2", "name": "bis(acetylacetonato)nickel", "formula": "C10H14NiO4", "spin": "singlet", "⟨S²⟩_in_ωB97M-V": 0.188, "spins_tried": ["singlet", "triplet"], "electronic_energies_of_other_low_spins_over_this_one_kJ_per_mol": {"triplet": {"ωB97M-V": 3.9, "PBE0-D3(BJ)": 0.8, "r²SCAN-D4": 22.3, "ωB97M(2)": 45.3}}, "starts_relaxed": {"by the learned potential": 66, "by DFT, until clearly higher": 3}, "in_PBE0-D3(BJ)": {"bonds_to_the_centre": [{"ligand": "acac", "count": 2, "binds": "by 2 of its 2 possible donor atoms", "distances_Å": {"Ni–O": [1.856, 1.857]}, "sum_of_those_bonds'_orders": 0.74, "ligand's_intrinsic_charge_e": -0.55}], "angles_degrees": {"O–Ni–O": [86, 94, 180]}, "centre's_charge_e": {"intrinsic": 1.1, "Bader": 1.18}, "centre's_intrinsic_spin_population": 0.0, "dipole_moment_D": 0.0, "highest_filled_level_eV": -6.22, "orbital_gap_eV": 5.15, "zero_point_energy_kJ_per_mol": 597.7, "entropy_at_298_K_J_per_mol_K": 535, "strongest_harmonic_infrared_bands_[cm⁻¹,km/mol]": [[1455, 253], [1474, 139], [1516, 269], [1580, 781], [1645, 1052]], "atoms_Å": "Ni 0.000 0.000 0.000; C -1.939 -2.473 2.697; C -1.668 -1.755 1.410; O -0.634 -1.025 1.412; C -2.529 -1.920 0.326; C -2.327 -1.277 -0.894; C -3.289 -1.493 -2.022; O -1.368 -0.493 -1.153; H -2.831 -3.093 2.644; H -2.052 -1.740 3.498; H -1.077 -3.093 2.949; H -3.384 -2.570 0.436; H -3.713 -0.532 -2.320; H -4.092 -2.177 -1.754; H -2.748 -1.886 -2.884; C 1.942 2.467 -2.699; C 1.669 1.751 -1.412; O 0.634 1.024 -1.414; C 2.531 1.914 -0.328; C 2.328 1.274 0.894; C 3.291 1.492 2.022; O 1.368 0.493 1.155; H 2.842 3.075 -2.650; H 2.039 1.735 -3.503; H 1.087 3.101 -2.943; H 3.388 2.561 -0.439; H 2.751 1.900 2.878; H 3.703 0.530 2.331; H 4.101 2.165 1.749"}}, {"species": "NH3", "name": "ammonia", "formula": "H3N", "smiles": "N", "spin": "singlet"}, {"species": "Ni(NH2)(acac)", "name": "(acetylacetonato)(amido)nickel", "formula": "C5H9NNiO2", "spin": "triplet", "⟨S²⟩_in_ωB97M-V": 2.009, "spins_tried": ["singlet", "triplet"], "electronic_energies_of_other_low_spins_over_this_one_kJ_per_mol": {"broken-symmetry singlet (a mixture of spins, with ⟨S²⟩ = 0.55 in ωB97M-V)": {"ωB97M-V": 31.0, "PBE0-D3(BJ)": 30.9, "r²SCAN-D4": 23.0, "ωB97M(2)": 8.5}}, "starts_relaxed": {"by the learned potential": 66, "by DFT, until clearly higher": 4}, "in_PBE0-D3(BJ)": {"bonds_to_the_centre": [{"ligand": "NH2", "count": 1, "distances_Å": {"Ni–N": 1.778}, "bond_order": 0.86, "relaxed_force_constant_N_per_m": 355, "ligand's_intrinsic_charge_e": -0.49}, {"ligand": "acac", "count": 1, "binds": "by 2 of its 2 possible donor atoms", "distances_Å": {"Ni–O": [1.863, 1.948]}, "sum_of_those_bonds'_orders": 0.61, "ligand's_intrinsic_charge_e": -0.66}], "angles_degrees": {"N–Ni–O": [103, 163], "O–Ni–O": [95]}, "centre's_charge_e": {"intrinsic": 1.15, "Bader": 1.13}, "centre's_intrinsic_spin_population": 1.59, "dipole_moment_D": 2.12, "highest_filled_level_eV": -6.52, "orbital_gap_eV": 4.64, "zero_point_energy_kJ_per_mol": 363.2, "entropy_at_298_K_J_per_mol_K": 445, "strongest_harmonic_infrared_bands_[cm⁻¹,km/mol]": [[448, 133], [1445, 218], [1501, 86], [1576, 496], [1654, 451]], "atoms_Å": "Ni 0.000 0.000 0.000; N -1.002 -1.175 0.881; H -1.568 -1.915 0.496; H -1.071 -1.184 1.887; C 2.041 2.728 2.490; C 1.561 2.033 1.250; O 0.774 1.069 1.433; C 2.008 2.490 -0.003; C 1.641 1.933 -1.221; C 2.181 2.502 -2.495; O 0.851 0.939 -1.365; H 2.710 3.558 2.273; H 1.178 3.092 3.050; H 2.555 2.005 3.127; H 2.683 3.332 -0.019; H 1.349 2.813 -3.130; H 2.844 3.348 -2.324; H 2.720 1.721 -3.035"}}, {"species": "Hacac", "name": "acetylacetone (enol)", "formula": "C5H8O2", "smiles": "CC(=O)/C=C(/C)O", "spin": "singlet"}], "notes_on_the_results": {"doubts": ["In ωB97M-V, Ni(acac)2 is a mixture of spins (⟨S²⟩ is 0.19, against 0.00 for a pure singlet), and its energy isn't corrected for that.", "In ωB97M-V the triplet of Ni(acac)2 is only 4 kJ/mol higher, which is too little to be sure of its spin.", "The DFT code warned of Ni(acac)2 in r²SCAN-D4 (unstable start), so that method's value is less sure."]}, "run_times": ["search over shapes, conformers and spins, with the learned potential OrbMol-v2, 4 runs (4 to 29 atoms): 11 to 463 s each on 4 vCPUs (AMD EPYC).", "PBE0-D3(BJ) relaxations and vibrations, in the DFT code (29 atoms): 1,256 s on 16 vCPUs (AMD EPYC).", "single points in four functionals, with PBE0's charges and bond orders, in the DFT code, 3 runs (29 atoms): 294 to 892 s each on 16 vCPUs (AMD EPYC, Intel Xeon).", "PBE0-D3(BJ) relaxations and vibrations, in the DFT code, 2 runs (4 to 15 atoms): 7 to 47 s each on 4 vCPUs (AMD EPYC).", "single points in four functionals, with PBE0's charges and bond orders, in the DFT code, 4 runs (4 to 15 atoms): 7 to 73 s each on 4 vCPUs (AMD EPYC).", "PBE0-D3(BJ) relaxations and vibrations, in the DFT code (18 atoms): 872 s on 8 vCPUs (AMD EPYC).", "single points in four functionals, with PBE0's charges and bond orders, in the DFT code, 3 runs (18 atoms): 277 to 904 s each on 8 vCPUs (AMD EPYC, Intel Xeon).", "CCSD(T) in a triple-zeta basis, and MP2 in a quadruple-zeta one, in the DFT code (29 atoms): 113 s on one H100.", "CCSD(T) in a triple-zeta basis, and MP2 in a quadruple-zeta one, in the DFT code (4 atoms): 3 s on 4 vCPUs (AMD EPYC).", "CCSD(T) in a triple-zeta basis, and MP2 in a quadruple-zeta one, in the DFT code (18 atoms): 144 s on one H200.", "CCSD(T) in a triple-zeta basis, and MP2 in a quadruple-zeta one, in the DFT code (15 atoms): 54 s on 16 vCPUs (AMD EPYC).", "search for the saddle point, with the learned potential OrbMol-v2 (33 atoms): 726 s on 4 vCPUs (Intel Xeon).", "ωB97M-V relaxation and vibrations, in the DFT code (29 atoms): 680 s on 32 vCPUs (AMD EPYC).", "ωB97M-V relaxation and vibrations, in the DFT code (4 atoms): 12 s on 4 vCPUs (AMD EPYC).", "ωB97M-V relaxation and vibrations, in the DFT code (18 atoms): 1,036 s on 16 vCPUs (Intel Xeon).", "ωB97M-V relaxation and vibrations, in the DFT code (15 atoms): 200 s on 8 vCPUs (Intel Xeon)."]}